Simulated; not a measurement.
{"material": "amorphous SiO₂/largely crystalline HfO₂ with an oxide layer of 50% Cs and 50% Tl", "family": "dipole layers between amorphous silica and largely crystalline hafnia", "design": {"dopant": "Tl", "codopant": "Cs", "share": 50}, "added_cations_1e14_per_cm2": {"Cs": 3.63, "Tl": 3.63}, "method": "Learned potentials made this structure. NEP89 quenched the two films, and PET-MAD relaxed them, and then, with every mass set to 25 u, melted the middle of the stack at 5000 K, held it at 3200 K for 4.5 ps, cooled it to 1400 K in 9 ps and then to 100 K, and relaxed it. r²SCAN at 500 eV (PAW, Γ point, dipole correction) then relaxed it for up to 12 steps, towards 0.12 eV/Å. Atoms tagged 0 stayed where the potentials put them, and those tagged 2 moved as one body. The undoped stacks' and crystalline oxides' values were calculated beforehand in the DFT code, with the same PAW files. A threshold shift is the vacuum step of a blank, which is the same stack with a layer of HfO₂, less this stack's.", "check_against_measurements": "This method missed its check: for six elements, differences between mean shifts were 0.32 V off, where 0.25 was allowed and predicting no change gives 0.44. That supports a large change's direction, and not its size. The other quantities are unchecked. No measured shift was compared for Cs. No measured shift was compared for Tl.", "limits": "There is no silicon channel, gate metal or fixed charge, and the layer was put at the interface by hand. The potentials have no explicit long-range electrostatics. PET-MAD's energies favour large dipoles more than r²SCAN's do, so it probably exaggerates differences between layers. The slab's free faces can set its gap. The melt's height is fixed by an assumed volume for each oxide, which the added thickness mostly repeats.", "note": "This is one small glass. Its step scatters from glass to glass by 0.6 to 1.2 V, depending on the layer, so only the mean of many is a prediction. A state's shares are as the DFT code divides it among the atoms, and another division would give other shares.", "zero_of_the_shifts": "The blank only adds HfO₂ to HfO₂, which should shift nothing, yet its vacuum step lies 0.26 ± 0.05 V from that of the stack with no layer, for an unknown cause. So the zero of these shifts is unsure by about that much, and those from the blank were mostly more negative than the measured ones.", "threshold_shift_of_all_cells_V": {"mean": -1.722, "standard_error": 0.103, "cells": 122, "mean_from_the_stack_with_no_layer": -1.457}, "r2SCAN": {"vacuum_step_hafnia_less_silica_eV": 0.723, "slab_gap_eV": 2.756, "highest_filled_state_shares": {"Si": 0.0, "O": 0.67, "Hf": 0.05, "Cs": 0.02, "Tl": 0.26}, "lowest_empty_state_shares": {"Si": 0.01, "O": 0.27, "Hf": 0.02, "Cs": 0.05, "Tl": 0.64}, "threshold_shift_V": -2.507, "largest_force_left_eV_per_angstrom": 0.032, "dopants": {"Cs": {"effective_coordination_number": 5.94, "oxygen_bond_angstrom": 3.094, "share_of_its_oxygens_on_Si": 0.64, "share_of_its_oxygens_on_Hf": 0.41}, "Tl": {"effective_coordination_number": 3.16, "oxygen_bond_angstrom": 2.56, "share_of_its_oxygens_on_Si": 0.25, "share_of_its_oxygens_on_Hf": 0.75}}, "Si_O_Si_bridges": 47, "oxygens_on_one_Si": 3, "O_O_bonds": 0}, "structure_from_the_learned_potentials": {"cell_angstrom": [10.5, 10.5, 30.0], "elements": "Si Si Si O O Si O Si O O O O O Si O Si O Si O O O Si O O Si O O O O O Si Si Si O Si Si O Si O O O O Si O Si O O O O O Si Si O O O Si Si O O O Si O O Si O O O O O O O O O O Hf O Hf Hf Hf O O Hf O O O O O O Hf Hf O Hf Hf O O Hf Hf O O Hf Hf Hf O O O Hf O Hf O Hf Hf O O O O O Hf O O Hf O O O O O O O O O O Hf O O O O O Hf O O Hf O O O Hf Cs O Cs Cs Tl O Tl Tl Tl O O Cs", "tags": "011111111000010101011101111100100011001111100111110000000001000010010111211122221121122112212122121221212111221211121122111121211211222121222221111111111111", "positions_angstrom": [[6.223, 4.49, 6.644], [6.221, 4.324, 9.759], [8.428, 2.477, 10.789], [4.74, 9.451, 12.396], [8.87, 7.393, 13.227], [1.433, 5.654, 10.826], [0.971, 4.94, 9.458], [10.298, 7.391, 12.46], [0.848, 8.101, 13.473], [4.187, 0.811, 5.993], [7.568, 8.087, 6.095], [6.368, 3.982, 8.171], [7.666, 4.291, 5.896], [4.78, 7.632, 12.455], [9.73, 7.758, 7.576], [5.402, 0.141, 11.611], [4.166, 2.169, 8.187], [7.497, 0.919, 13.336], [9.373, 4.705, 7.83], [8.514, 1.837, 12.321], [2.081, 9.419, 11.482], [2.231, 8.989, 13.11], [4.89, 8.663, 6.448], [2.27, 10.315, 13.973], [7.594, 8.281, 12.663], [6.854, 5.777, 9.96], [7.589, 7.912, 11.079], [6.701, 10.193, 10.762], [3.679, 10.112, 8.286], [10.27, 10.38, 7.303], [7.441, 0.072, 9.384], [9.988, 9.17, 8.317], [6.169, 7.696, 6.904], [6.127, 0.39, 8.468], [6.449, 7.326, 10.064], [4.104, 4.551, 11.923], [9.416, 6.224, 5.546], [9.2, 7.764, 6.041], [9.715, 3.337, 10.245], [2.51, 4.742, 11.554], [3.322, 7.773, 13.256], [0.258, 5.907, 11.956], [1.286, 8.5, 10.418], [8.571, 9.499, 8.994], [10.389, 3.931, 8.842], [5.031, 7.587, 10.79], [8.354, 1.369, 9.632], [7.088, 3.344, 10.72], [2.045, 7.077, 10.362], [7.9, 9.826, 13.138], [9.216, 4.729, 6.2], [3.746, 9.859, 6.666], [6.428, 7.874, 8.527], [5.076, 3.48, 6.038], [2.205, 9.547, 6.126], [0.645, 10.102, 5.97], [0.906, 2.618, 6.301], [0.977, 9.071, 8.937], [0.717, 1.18, 5.498], [4.751, 4.244, 10.434], [3.995, 2.358, 6.567], [5.842, 6.102, 6.605], [2.51, 2.918, 6.175], [4.596, 0.791, 8.949], [4.417, 0.908, 10.545], [0.59, 2.769, 7.921], [10.373, 3.712, 5.624], [10.304, 8.283, 11.092], [10.183, 8.895, 5.275], [6.238, 7.696, 13.322], [6.0, 1.191, 12.698], [4.712, 5.895, 12.588], [9.854, 4.636, 22.903], [7.356, 1.326, 14.888], [6.418, 2.022, 20.628], [2.821, 6.061, 18.962], [1.105, 0.501, 23.196], [6.354, 8.409, 24.293], [2.85, 3.162, 24.295], [6.354, 9.883, 22.903], [1.211, 3.317, 20.922], [9.905, 2.284, 20.521], [6.353, 1.91, 22.71], [1.153, 0.799, 21.125], [5.85, 2.782, 17.505], [4.602, 1.866, 24.668], [1.104, 1.871, 24.668], [10.008, 8.834, 19.041], [4.411, 10.091, 19.181], [9.853, 3.164, 24.295], [2.855, 9.886, 22.909], [9.823, 7.26, 20.477], [6.35, 3.161, 24.294], [8.011, 3.112, 20.243], [1.104, 7.119, 24.669], [9.857, 8.413, 24.297], [8.333, 10.08, 19.271], [2.854, 1.913, 22.71], [4.532, 0.69, 21.006], [4.603, 0.499, 23.195], [4.601, 5.747, 23.188], [6.442, 0.963, 16.911], [6.357, 7.159, 22.706], [4.518, 6.047, 21.154], [8.099, 1.866, 24.666], [1.131, 9.94, 19.659], [4.811, 3.156, 20.246], [2.924, 2.212, 20.532], [8.104, 7.116, 24.662], [1.103, 5.752, 23.192], [6.323, 6.852, 20.503], [1.1, 4.313, 24.721], [10.029, 0.8, 19.156], [10.298, 3.426, 18.851], [4.212, 4.955, 16.512], [4.602, 4.307, 24.716], [1.215, 4.754, 19.437], [1.133, 5.984, 21.065], [9.86, 1.915, 22.711], [2.854, 8.411, 24.295], [2.734, 8.826, 18.994], [4.94, 10.226, 17.197], [7.773, 8.292, 19.996], [4.889, 8.366, 20.131], [8.102, 4.308, 24.717], [8.164, 6.027, 21.069], [9.856, 9.886, 22.908], [1.13, 8.447, 20.951], [2.73, 0.808, 19.071], [6.353, 4.633, 22.903], [2.95, 7.31, 20.528], [8.161, 0.663, 21.053], [4.605, 7.114, 24.662], [2.852, 7.162, 22.708], [9.864, 7.165, 22.709], [8.069, 10.408, 17.303], [8.102, 5.748, 23.19], [10.224, 6.127, 18.91], [2.85, 4.635, 22.906], [8.103, 0.497, 23.195], [4.606, 9.556, 24.72], [8.102, 9.558, 24.721], [1.106, 9.561, 24.725], [4.624, 4.269, 18.312], [1.669, 1.827, 11.53], [6.384, 0.606, 19.116], [6.559, 4.57, 14.61], [9.788, 7.78, 16.343], [2.655, 4.706, 14.757], [4.103, 3.406, 13.038], [3.491, 7.324, 16.847], [8.302, 4.576, 18.136], [4.039, 1.239, 14.654], [2.748, 3.481, 18.81], [5.968, 5.663, 18.922], [0.482, 1.75, 16.587]]}, "structure_after_r2SCAN": {"cell_angstrom": [10.5, 10.5, 30.0], "elements": "Si Si Si O O Si O Si O O O O O Si O Si O Si O O O Si O O Si O O O O O Si Si Si O Si Si O Si O O O O Si O Si O O O O O Si Si O O O Si Si O O O Si O O Si O O O O O O O O O O Hf O Hf Hf Hf O O Hf O O O O O O Hf Hf O Hf Hf O O Hf Hf O O Hf Hf Hf O O O Hf O Hf O Hf Hf O O O O O Hf O O Hf O O O O O O O O O O Hf O O O O O Hf O O Hf O O O Hf Cs O Cs Cs Tl O Tl Tl Tl O O Cs", "tags": "011111111000010101011101111100100011001111100111110000000001000010010111211122221121122112212122121221212111221211121122111121211211222121222221111111111111", "positions_angstrom": [[6.223, 4.49, 6.644], [6.258, 4.326, 9.754], [8.479, 2.447, 10.615], [4.842, 9.467, 12.362], [8.915, 7.277, 13.147], [1.504, 5.634, 10.782], [1.012, 4.929, 9.415], [10.351, 7.322, 12.405], [0.904, 8.024, 13.409], [4.187, 0.811, 5.993], [7.568, 8.087, 6.095], [6.368, 3.982, 8.171], [7.666, 4.291, 5.896], [4.857, 7.631, 12.417], [9.73, 7.758, 7.576], [5.508, 0.186, 11.632], [4.166, 2.169, 8.187], [7.779, 0.856, 13.135], [9.373, 4.705, 7.83], [8.713, 1.691, 12.037], [2.096, 9.424, 11.484], [2.277, 8.935, 13.098], [4.89, 8.663, 6.448], [2.357, 10.188, 14.046], [7.682, 8.232, 12.613], [6.918, 5.77, 9.952], [7.628, 7.931, 11.022], [6.829, 10.308, 10.765], [3.679, 10.112, 8.286], [10.27, 10.38, 7.303], [7.468, 0.113, 9.326], [9.988, 9.17, 8.317], [6.169, 7.696, 6.904], [6.127, 0.39, 8.468], [6.484, 7.314, 10.047], [4.185, 4.561, 11.91], [9.416, 6.224, 5.546], [9.2, 7.764, 6.041], [9.763, 3.346, 10.223], [2.589, 4.753, 11.534], [3.391, 7.75, 13.167], [0.295, 5.846, 11.883], [1.316, 8.5, 10.411], [8.571, 9.499, 8.994], [10.389, 3.931, 8.842], [5.069, 7.602, 10.75], [8.36, 1.454, 9.362], [7.142, 3.32, 10.68], [2.075, 7.078, 10.326], [8.097, 9.75, 13.048], [9.216, 4.729, 6.2], [3.746, 9.859, 6.666], [6.428, 7.874, 8.527], [5.076, 3.48, 6.038], [2.205, 9.547, 6.126], [0.645, 10.102, 5.97], [0.906, 2.618, 6.301], [0.977, 9.071, 8.937], [0.717, 1.18, 5.498], [4.79, 4.266, 10.393], [3.995, 2.358, 6.567], [5.842, 6.102, 6.605], [2.51, 2.918, 6.175], [4.596, 0.791, 8.949], [4.498, 0.926, 10.556], [0.59, 2.769, 7.921], [10.373, 3.712, 5.624], [10.332, 8.244, 11.062], [10.183, 8.895, 5.275], [6.314, 7.712, 13.281], [6.2, 1.15, 12.758], [4.831, 5.903, 12.534], [11.183, 4.715, 22.357], [8.032, 1.432, 14.592], [7.683, 2.127, 20.11], [4.187, 6.056, 18.43], [2.434, 0.58, 22.65], [7.683, 8.489, 23.747], [4.179, 3.242, 23.749], [7.683, 9.962, 22.358], [2.489, 3.396, 20.403], [11.215, 2.324, 19.977], [7.683, 1.99, 22.164], [2.458, 0.868, 20.563], [7.041, 2.903, 17.175], [5.931, 1.946, 24.122], [2.433, 1.95, 24.122], [11.286, 8.884, 18.537], [5.69, 10.119, 18.745], [11.183, 3.244, 23.749], [4.184, 9.965, 22.364], [11.171, 7.293, 19.932], [7.68, 3.241, 23.749], [9.299, 3.164, 19.678], [2.433, 7.198, 24.123], [11.186, 8.493, 23.751], [9.626, 10.162, 18.774], [4.183, 1.993, 22.164], [5.824, 0.775, 20.488], [5.933, 0.579, 22.649], [5.931, 5.827, 22.642], [7.584, 1.09, 16.593], [7.686, 7.239, 22.16], [5.841, 6.076, 20.589], [9.429, 1.946, 24.12], [2.433, 9.984, 19.104], [6.076, 3.267, 19.797], [4.195, 2.27, 20.006], [9.434, 7.196, 24.116], [2.432, 5.832, 22.646], [7.652, 6.941, 19.98], [2.429, 4.393, 24.176], [11.334, 0.843, 18.597], [11.597, 3.444, 18.302], [5.396, 4.988, 16.079], [5.932, 4.387, 24.17], [2.489, 4.778, 18.882], [2.449, 6.054, 20.497], [11.189, 1.995, 22.166], [4.184, 8.491, 23.749], [4.046, 8.83, 18.45], [6.118, 10.296, 16.708], [9.003, 8.359, 19.339], [6.16, 8.431, 19.71], [9.431, 4.388, 24.172], [9.495, 6.124, 20.518], [11.185, 9.965, 22.362], [2.458, 8.522, 20.412], [4.045, 0.83, 18.553], [7.682, 4.712, 22.357], [4.267, 7.344, 20.008], [9.487, 0.746, 20.513], [5.934, 7.194, 24.116], [4.182, 7.242, 22.162], [11.194, 7.244, 22.163], [9.286, 10.567, 16.817], [9.432, 5.827, 22.645], [11.524, 6.165, 18.353], [4.18, 4.715, 22.361], [9.433, 0.577, 22.649], [5.935, 9.636, 24.174], [9.432, 9.637, 24.175], [2.435, 9.641, 24.179], [5.834, 4.474, 17.94], [1.771, 1.872, 11.866], [7.633, 0.624, 18.677], [7.22, 4.496, 14.026], [10.096, 7.719, 16.141], [3.422, 4.448, 15.079], [4.274, 3.379, 12.964], [4.555, 7.432, 16.304], [9.504, 4.512, 17.604], [4.38, 0.865, 14.995], [4.019, 3.496, 18.294], [7.317, 5.822, 18.346], [0.904, 1.724, 15.883]]}, "run_times": ["melt and quench of 2 cells with the learned potential PET-MAD, 64 runs (156 atoms): 1,880 to 4,487 s each on 4 vCPUs (AMD EPYC, Intel Xeon).", "r²SCAN relaxation, 124 runs (156 atoms): 123 to 1,184 s each on 16 vCPUs (AMD EPYC, Intel Xeon).", "HSE06 single point, 4 runs (156 atoms): 455 to 1,571 s each on 16 vCPUs (AMD EPYC, Intel Xeon)."]}